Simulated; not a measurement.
{"formula": "Cu2CoF6", "space_group": "C2/m", "property": "band gap and magnetic moments under pressure", "method": {"name": "r²SCAN+U (U = 2.3 eV on Co), from cells of slightly less and more volume with the shape and atoms relaxed, at 0 K", "program": "dft", "known_error": "In our tests of r²SCAN on nine mostly stiff crystals without moments, the gap's dE/d ln V was on average 1.0 eV from the measured one and its dE/dP 7 meV per GPa, though a soft crystal's error per GPa can be many times that, and those tests say nothing of a magnet's slopes."}, "notes": ["The remaining notes are on the crystal's structure and ground state.", "r²SCAN+U can choose the wrong magnetic order, or give one to a crystal that really has none."], "caution": "The crystal's structure or ground state is in some doubt; see the notes after the results.", "structure": {"cell": {"a": 10.532, "b": 3.695, "c": 6.597, "beta": 122.16}, "sites": [["Cu", "4i", 0.1801, 0, 0.6263], ["Co", "2a", 0, 0, 0], ["F", "4i", -0.0068, 0, 0.6953], ["F", "4i", 0.2982, 0, 0.3808], ["F", "4i", 0.3655, 0, 0.9228]], "relaxed_in": "r²SCAN+U (U = 2.3 eV on Co)", "starting_structure": "a calculated one from the Alexandria database"}, "values": {"gap_slope_with_pressure_meV_per_GPa": -20.5, "gap_slope_with_log_volume_eV": 1.24, "least_direct_gap_slope_with_log_volume_eV": 1.56, "log_moment_slope_with_log_volume": 0.0, "hydrostatic_bulk_modulus_GPa": 60.3}, "ground_state": {"method": "r²SCAN+U", "program": "dft", "energy_above_hull_meV_per_atom": 69, "band_gap_eV": 1.73, "magnetic_order": "antiferromagnetic"}, "notes_on_the_results": {"notes": ["With 2% less and more volume (steps of 0.02 in ln V), and the shape and atoms relaxed, in the same magnetic order, the pressure changes by +1.26 and −1.16 GPa, which is a bulk modulus of 60.3 GPa. Each 1% of volume changes a by 0.60%, b by 0.12% and c by 0.43%, and the angles too.", "The r²SCAN+U gap changes by −28 meV when squeezed and by +21 meV when stretched, so dE/d ln V is 1.24 eV and dE/dP is −20.5 meV per GPa.", "The least direct gap changes by −28 meV when squeezed and by +34 meV when stretched, so its dE/d ln V is 1.56 eV and its dE/dP is −25.8 meV per GPa.", "The integral of the spin density's size, which is 0.53 μB per atom, changes by −0.01% when squeezed and by +0.01% when stretched, so d ln m/d ln V is 0.00.", "The remaining notes are on the crystal's structure and ground state.", "In its magnetic order, a distortion shifts atoms by up to 0.02 Å, which is averaged out in the structure that is given.", "The crystal has moments on Cu, which has no U, and in our tests on such compounds the gap in r²SCAN+U was typically a third of HSE06's."]}, "run_times": {"this_property": ["r²SCAN+U relaxation in a fixed cell, 11 runs (18 atoms, 210 k-points, spin-polarised): from 35 s (2 steps) to 97 s (5 steps) on 16 vCPUs (AMD EPYC), summing to 12 min.", "r²SCAN+U single point with band energies, 3 runs (18 atoms, 210 k-points, spin-polarised): from 34 s (bands at 95 k-points) to 38 s (bands at 96 k-points) on 16 vCPUs (AMD EPYC), summing to 1.8 min.", "Together these used 3.7 vCPU-hours."]}}